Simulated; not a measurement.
{"material": "P6₃mc AlN(10-10) on P6₃/mmc Co(10-11)", "what": "A dielectric film's permittivity, and the inverse capacitance of its ideal interface, calculated in r²SCAN+rVV10", "check_against_measurements": "The interface capacitance from this method failed its check against measurements, so it is only an ideal, abrupt interface's and shouldn't be taken for a real device's. On six measured capacitors it did worse than guessing, being about 60 m²/F too low for two of amorphous Al₂O₃, for which sapphire stood in, and from 7 too low to 9 too high for the others. The permittivities were far better than guessing, but also missed the bars that were set beforehand: the static one through a few crystals with soft modes, and the electronic one narrowly.", "cell": {"method": "Both lattices are from r²SCAN+rVV10 in VASP, and the electrode is strained to fit the film. This is the pair's smallest fit, whose faces needn't be those that would grow. The learned potential PET-MAD, with D3's dispersion, relaxed 32 placings and chose the endings and how the two lie. The potential has no spin, so it held the electrode rigid, with stand-ins for any Fe or Co. r²SCAN+rVV10 in our DFT code then relaxed the stack to 0.01 eV/Å, within any symmetry that it nearly had, and with the electrode's last 3 Å held where that potential left it. In DFT the electrode started as a ferromagnet. It wasn't searched for unstable modes, and nothing tests whether the two would react.", "film": {"bulk_lattice_lengths_A": [3.102, 3.102, 4.972], "atoms": 96, "thickness_between_outer_atoms_A": 19.8, "plane_at_the_interface_before_relaxing": "3 Al and 3 N"}, "electrode": {"bulk_lattice_lengths_A": [2.466, 2.466, 4.003], "atoms": 48, "thickness_between_outer_atoms_A": 9.7, "plane_at_the_interface_before_relaxing": "8 Co", "strain_in_the_plane": "+2.5% and +0.8%"}, "shortest_distance_across": "2.10 Å, from the electrode's Co to the film's N"}, "definitions": "The permittivity is along the film's normal. For a film of thickness t, 1/C per area is t/(ε ε₀) plus this one interface's inverse capacitance, and a capacitor's other interface adds its own. t counts from where the film would begin if all its atoms had the density of its middle, and each Å by which that plane is moved into the film adds 11.29/ε m²/F. A negative value only means that the film acts thinner than t. The added oxide thickness is the same quantity in Å of SiO₂. The electrode's imperfect screening is included. A small part of that, the Fermi level's rise within its bands, was worked out from its levels outside the program. Here t counts from 0.82 Å above the electrode's highest atom. Our DFT code's own output counts t from the input's dielectric_boundary, midway between the two sides, and lacks that small part, so it prints another value.", "with_relaxed_ions": {"method": "r²SCAN+rVV10, on 5×3 k-points with 0.15 eV of Gaussian smearing. A charged sheet over the film draws in 3×10¹² electrons per cm², and the values come from a straight line through the potential's change in the film. The ions relax in its field, at 0 K, with the film free along its normal and in shear but clamped in its plane. Constant forces cancel those that the first relaxation left.", "program": "Our DFT code (PAW, 500 eV)", "known_error": "The permittivity was a median of 4% from measurements at room temperature, on 39 crystals, but four of the five measured above 30 came out 18 to 110% too high. The inverse capacitance failed its check, and in trials on about 40 stacks a thicker film, a tighter relaxation or an electrode's finer k-mesh moved it by up to 0.8 m²/F, but for one that then fell into another structure.", "moment_of_the_cell_bohr_magnetons": 87.1, "errors_from_the_lines_bend_and_any_leak_alone": {"permittivity": 0.07, "inverse_capacitance_m2_per_F": 0.1}, "static_permittivity": 7.88, "inverse_interface_capacitance_m2_per_F": -1.2, "added_oxide_thickness_A": -0.4}, "with_frozen_ions": {"method": "r²SCAN+rVV10, on 5×3 k-points with 0.15 eV of Gaussian smearing. A charged sheet over the film draws in 3×10¹² electrons per cm², and the values come from a straight line through the potential's change in the film. The ions are frozen.", "program": "Our DFT code (PAW, 500 eV)", "known_error": "The permittivity was 5% too high on average, against 36 measured crystals. This inverse capacitance wasn't compared with measurements. A k-mesh twice as fine moved it by up to 0.3 m²/F on ten electrodes. VASP repeated it within 0.5 on five of the six stacks that had a value in both codes.", "moment_of_the_cell_bohr_magnetons": 87.1, "errors_from_the_lines_bend_and_any_leak_alone": {"permittivity": 0.02, "inverse_capacitance_m2_per_F": 0.1}, "electronic_permittivity": 4.2, "inverse_interface_capacitance_m2_per_F": -1.4, "added_oxide_thickness_A": -0.5}, "bulk_crystal": {"method": "The dielectric response of the film's bulk crystal in r²SCAN+rVV10, along the film's normal, at 0 K and in a fixed cell", "program": "our DFT code", "known_error": "Against measurements, the electronic value was 5% too high on average (41 crystals). The static one was a median of 5% off (43), but up to 60% too high where a mode is soft, and over three times too high in rutile.", "pressure_at_this_lattice_GPa": 0.3, "static_permittivity": 7.74, "electronic_permittivity": 4.19}, "structure": {"about": "As relaxed above. The first 96 atoms are the film's.", "cell_in_the_plane_A": [[0.0, 4.972], [-9.305, 0.0]], "symbols": "Al N Al N Al N Al N Al N Al N Al N Al N Al N Al N Al N Al N Al N Al N Al N Al N Al N Al N Al N Al N Al N Al N Al N Al N Al N Al N Al N Al N Al N Al N Al N Al N Al N Al N Al N Al N Al N Al N Al N Al N Al N Al N Al N Al N Al N Al N Al N Al N Co Co Co Co Co Co Co Co Co Co Co Co Co Co Co Co Co Co Co Co Co Co Co Co Co Co Co Co Co Co Co Co Co Co Co Co Co Co Co Co Co Co Co Co Co Co Co Co", "positions_A": "-4.64 4.73 36.92; -4.64 2.98 37.12; -6.19 2.40 36.35; -6.19 0.50 36.27; -3.09 4.84 34.44; -3.09 2.95 34.47; -4.64 2.38 33.59; -4.64 0.47 33.58; -4.64 4.85 31.78; -4.64 2.96 31.79; -6.19 2.37 30.89; -6.19 0.47 30.89; -3.09 4.85 29.10; -3.09 2.96 29.10; -4.64 2.37 28.20; -4.64 0.47 28.20; -4.64 4.85 26.41; -4.64 2.95 26.41; -6.20 2.37 25.52; -6.20 0.47 25.51; -3.09 4.85 23.72; -3.09 2.95 23.72; -4.65 2.37 22.83; -4.64 0.47 22.81; -4.64 -0.12 21.01; -4.65 2.95 21.05; -6.21 2.36 20.17; -6.20 0.47 20.12; -3.09 -0.10 18.27; -3.08 2.98 18.40; -4.65 2.38 17.56; -4.65 0.47 17.41; -1.54 4.73 36.92; -1.54 2.98 37.12; -3.09 2.40 36.35; -3.09 0.50 36.27; 0.01 4.84 34.44; 0.01 2.95 34.47; -1.54 2.38 33.59; -1.54 0.47 33.58; -1.54 4.85 31.78; -1.54 2.96 31.79; -3.09 2.37 30.89; -3.09 0.47 30.89; 0.01 4.85 29.10; 0.01 2.96 29.10; -1.54 2.37 28.20; -1.54 0.47 28.20; -1.54 4.85 26.41; -1.54 2.96 26.41; -3.09 2.37 25.52; -3.09 0.47 25.51; 0.01 4.85 23.72; 0.01 2.96 23.73; -1.54 2.37 22.83; -1.54 0.47 22.82; -1.55 4.86 21.02; -1.53 2.96 21.04; -3.09 2.37 20.17; -3.09 0.47 20.10; -9.30 4.86 18.31; -9.29 2.98 18.35; -1.55 2.41 17.47; -1.54 0.50 17.36; -7.75 4.73 36.92; -7.75 2.98 37.12; 0.01 2.40 36.35; 0.01 0.50 36.27; -6.19 4.84 34.44; -6.19 2.95 34.47; -7.75 2.38 33.59; -7.75 0.47 33.58; -7.75 4.85 31.78; -7.75 2.96 31.79; -9.30 2.37 30.89; -9.30 0.47 30.89; -6.20 4.85 29.10; -6.20 2.96 29.10; -7.75 2.37 28.20; -7.75 0.47 28.20; -7.75 4.85 26.41; -7.75 2.95 26.41; -9.30 2.37 25.52; -9.30 0.47 25.51; -6.20 4.85 23.71; -6.20 2.95 23.73; -7.75 2.37 22.83; -7.75 0.47 22.82; -7.75 4.85 21.02; -7.76 2.96 21.05; -9.30 2.37 20.14; -9.30 0.47 20.11; -6.21 4.85 18.30; -6.21 2.97 18.41; -7.73 2.36 17.44; -7.76 0.49 17.44; -1.57 1.65 6.00; -4.07 1.65 6.31; -2.61 2.89 7.85; -5.10 2.89 8.16; -3.67 1.66 9.70; -6.10 1.66 10.03; -4.70 2.91 11.58; -2.49 1.62 11.89; -5.75 1.63 13.38; -3.53 2.86 13.80; -2.15 1.60 15.27; -4.68 1.36 15.43; -6.23 2.89 6.00; -8.72 2.89 6.31; -7.26 4.14 7.85; -0.45 4.14 8.16; -8.32 2.89 9.70; -1.45 2.88 10.03; -0.04 4.13 11.58; -7.14 2.91 11.88; -1.10 2.88 13.45; -8.16 4.21 13.73; -6.66 2.89 15.17; -9.18 3.06 15.46; -1.57 4.14 6.00; -4.07 4.14 6.31; -2.61 0.41 7.85; -5.10 0.41 8.16; -3.67 4.14 9.70; -6.11 4.14 10.03; -4.68 0.41 11.55; -2.49 4.10 11.88; -5.72 4.22 13.44; -3.49 0.33 13.71; -2.08 4.16 15.38; -4.62 4.00 15.61; -6.23 0.41 6.00; -8.72 0.41 6.31; -7.26 1.65 7.85; -0.45 1.65 8.16; -8.33 0.41 9.70; -1.45 0.40 10.03; -0.03 1.65 11.59; -7.15 0.42 11.86; -1.08 0.38 13.44; -8.18 1.65 13.77; -6.99 0.36 15.48; -9.33 0.54 15.74"}, "run_times": ["structure search with the learned potential PET-MAD and D3 (144 atoms): 292 s on 16 vCPUs (AMD EPYC).", "r²SCAN+rVV10 relaxation of the stack in our DFT code (144 atoms): 914 s on 32 vCPUs (AMD EPYC).", "r²SCAN+rVV10 gating of the stack with frozen ions in our DFT code (144 atoms): 1,496 s on 32 vCPUs (AMD EPYC).", "r²SCAN+rVV10 gating of the stack with relaxed ions in our DFT code (144 atoms): 2,443 s on 60 vCPUs (AMD EPYC).", "r²SCAN+rVV10 dielectric response of the bulk crystal in our DFT code (4 atoms): 18 s on 16 vCPUs (AMD EPYC)."]}